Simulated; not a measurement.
{"material": "amorphous Be₀.₈In₀.₂O₁.₁ on GaN", "family": "amorphous insulators on GaN and silicon carbide", "design": {"channel": "GaN", "host": "Be", "guest": "In", "share": 0.2, "nitrogen": 0}, "what": "one periodic stack of amorphous Be₀.₈In₀.₂O₁.₁ and GaN(0001), with two interfaces", "formula": "Be56Ga120In14H18N120O86", "method": "Quenched from the melt with the learned potential PET-MAD, and partly relaxed in r²SCAN with the channel's inner planes held. The barriers use this stack's line-up, HSE06 edges for the channel, and dielectric-dependent PBE0 edges for the vibrating glass. The channel is two mirrored halves, whose backs are capped with hydrogen and face each other across a gap.", "check_against_measurements": {"summary": "Barriers for holes were compared with 18 photoemission values from three groups, mostly of simple oxides on GaN. A change of insulator within one group's values was 0.63 eV off, against 1.03 eV for predicting no change, but among the metal oxides alone it was hardly better than predicting no change. Barriers for electrons failed the same check (1.6 eV off, no better than no change), and oxynitrides, the interface's own dipole and the other properties are unchecked.", "properties": {"barrier for holes": {"bar": "missed, with an error in a change of 0.63 eV, where 0.5 was allowed and predicting no change gives 1.03", "least_change_taken_as_resolved": "0.65 eV"}}, "failed": {"barrier for electrons": "an error in a change of 1.63 eV, against a bar of 0.50 and 1.60 for predicting no change"}}, "known_limit": "Against 12 measured cases on GaN and SiC, ten of this method's conduction edges were within about 0.8 eV, as often high as low. MgO's was about 3 eV too low, and that of an oxide of Al and Ti 1.5 eV too high. So a change in the barrier for electrons between insulators was no better than predicting none.", "caveats": ["By our own rule, a cell is partly crystallised if its cations' strongest Bragg peak is over half a perfect crystal's. Glassy ones have 0.15 to 0.4 of it, and some lie between.", "The hybrid's gaps of these glasses can miss those of real films by about 2 eV either way. Silica's is 9.9 eV against a measured 8.9 (Afanas'ev and Stesmans, 2000), and MgO's barriers on GaN are 2.3 eV for holes and 0.1 for electrons, against a measured 1.2 and 2.8 (Supardan and colleagues, 2019)."], "quench_ps": 14.4, "partly_crystallised": false, "strongest_bragg_peak_of_the_cations": 0.174, "barriers_ev": {"electrons": 0.61, "holes": 1.717}, "r2scan_gap_at_one_k_point_ev": 2.338, "largest_force_left_ev_angstrom": 0.071, "structure_from_learned_potential": {"lattice_angstrom": [[9.567, 5.524, 0.0], [-9.567, 5.524, 0.0], [0.0, 0.0, 44.965]], "sites_fractional": [["Ga", 0.9963, 0.4951, 0.6231], ["Ga", 0.1613, 0.8239, 0.6261], ["Ga", 0.0014, 0.9938, 0.6243], ["Ga", 0.1684, 0.3312, 0.6239], ["Ga", 0.328, 0.658, 0.6245], ["Ga", 0.3353, 0.1661, 0.6224], ["Ga", 0.5027, 0.4958, 0.6238], ["Ga", 0.66, 0.8208, 0.6276], ["Ga", 0.4923, 0.9883, 0.6234], ["Ga", 0.6651, 0.3291, 0.6188], ["Ga", 0.8346, 0.6599, 0.6237], ["Ga", 0.8282, 0.1639, 0.6262], ["N", 0.1657, 0.6619, 0.6099], ["N", 0.3263, 0.9921, 0.6104], ["N", 0.1653, 0.1632, 0.6098], ["N", 0.3367, 0.498, 0.6098], ["N", 0.4982, 0.8239, 0.6105], ["N", 0.4997, 0.3323, 0.607], ["N", 0.6689, 0.6641, 0.61], ["N", 0.8293, 0.994, 0.6134], ["N", 0.66, 0.1563, 0.6094], ["N", 0.8333, 0.4965, 0.6075], ["N", 0.9988, 0.8266, 0.6095], ["N", 0.9971, 0.3273, 0.6106], ["Ga", 0.1669, 0.6668, 0.5665], ["Ga", 0.3319, 0.9985, 0.5667], ["Ga", 0.1663, 0.1663, 0.5664], ["Ga", 0.3342, 0.5002, 0.5664], ["Ga", 0.5003, 0.8315, 0.5668], ["Ga", 0.4995, 0.3339, 0.5649], ["Ga", 0.6672, 0.6667, 0.5667], ["Ga", 0.8324, 0.9988, 0.5679], ["Ga", 0.6659, 0.1645, 0.566], ["Ga", 0.834, 0.5007, 0.5651], ["Ga", 0.0001, 0.8321, 0.5665], ["Ga", 0.9994, 0.3324, 0.5668], ["N", 0.0, 0.5, 0.552], ["N", 0.1667, 0.8333, 0.552], ["N", 0.0, 0.0, 0.552], ["N", 0.1667, 0.3333, 0.552], ["N", 0.3333, 0.6667, 0.552], ["N", 0.3333, 0.1667, 0.552], ["N", 0.5, 0.5, 0.552], ["N", 0.6667, 0.8333, 0.552], ["N", 0.5, 0.0, 0.552], ["N", 0.6667, 0.3333, 0.552], ["N", 0.8333, 0.6667, 0.552], ["N", 0.8333, 0.1667, 0.552], ["Ga", 0.0, 0.5, 0.5085], ["Ga", 0.1667, 0.8333, 0.5085], ["Ga", 0.0, 0.0, 0.5085], ["Ga", 0.1667, 0.3333, 0.5085], ["Ga", 0.3333, 0.6667, 0.5085], ["Ga", 0.3333, 0.1667, 0.5085], ["Ga", 0.5, 0.5, 0.5085], ["Ga", 0.6667, 0.8333, 0.5085], ["Ga", 0.5, 0.0, 0.5085], ["Ga", 0.6667, 0.3333, 0.5085], ["Ga", 0.8333, 0.6667, 0.5085], ["Ga", 0.8333, 0.1667, 0.5085], ["N", 0.1667, 0.6667, 0.4942], ["N", 0.3333, 1.0, 0.4942], ["N", 0.1667, 0.1667, 0.4942], ["N", 0.3333, 0.5, 0.4942], ["N", 0.5, 0.8333, 0.4942], ["N", 0.5, 0.3333, 0.4942], ["N", 0.6667, 0.6667, 0.4942], ["N", 0.8333, 1.0, 0.4942], ["N", 0.6667, 0.1667, 0.4942], ["N", 0.8333, 0.5, 0.4942], ["N", 0.0, 0.8333, 0.4942], ["N", 1.0, 0.3333, 0.4942], ["Ga", 0.1667, 0.6667, 0.4507], ["Ga", 0.3333, 1.0, 0.4507], ["Ga", 0.1667, 0.1667, 0.4507], ["Ga", 0.3333, 0.5, 0.4507], ["Ga", 0.5, 0.8333, 0.4507], ["Ga", 0.5, 0.3333, 0.4507], ["Ga", 0.6667, 0.6667, 0.4507], ["Ga", 0.8333, 1.0, 0.4507], ["Ga", 0.6667, 0.1667, 0.4507], ["Ga", 0.8333, 0.5, 0.4507], ["Ga", 0.0, 0.8333, 0.4507], ["Ga", 1.0, 0.3333, 0.4507], ["N", 0.0, 0.5, 0.4365], ["N", 0.1667, 0.8333, 0.4365], ["N", 0.0, 0.0, 0.4365], ["N", 0.1667, 0.3333, 0.4365], ["N", 0.3333, 0.6667, 0.4365], ["N", 0.3333, 0.1667, 0.4365], ["N", 0.5, 0.5, 0.4365], ["N", 0.6667, 0.8333, 0.4365], ["N", 0.5, 0.0, 0.4365], ["N", 0.6667, 0.3333, 0.4365], ["N", 0.8333, 0.6667, 0.4365], ["N", 0.8333, 0.1667, 0.4365], ["Ga", 0.0, 0.5, 0.3929], ["Ga", 0.1667, 0.8333, 0.3929], ["Ga", 0.0, 0.0, 0.3929], ["Ga", 0.1667, 0.3333, 0.3929], ["Ga", 0.3333, 0.6667, 0.3929], ["Ga", 0.3333, 0.1667, 0.3929], ["Ga", 0.5, 0.5, 0.3929], ["Ga", 0.6667, 0.8333, 0.3929], ["Ga", 0.5, 0.0, 0.3929], ["Ga", 0.6667, 0.3333, 0.3929], ["Ga", 0.8333, 0.6667, 0.3929], ["Ga", 0.8333, 0.1667, 0.3929], ["N", 0.1667, 0.6667, 0.3787], ["N", 0.3333, 1.0, 0.3787], ["N", 0.1667, 0.1667, 0.3787], ["N", 0.3333, 0.5, 0.3787], ["N", 0.5, 0.8333, 0.3787], ["N", 0.5, 0.3333, 0.3787], ["N", 0.6667, 0.6667, 0.3787], ["N", 0.8333, 1.0, 0.3787], ["N", 0.6667, 0.1667, 0.3787], ["N", 0.8333, 0.5, 0.3787], ["N", 0.0, 0.8333, 0.3787], ["N", 1.0, 0.3333, 0.3787], ["H", 0.3333, 1.0, 0.356], ["H", 0.1667, 0.1667, 0.356], ["H", 0.3333, 0.5, 0.356], ["H", 0.5, 0.8333, 0.356], ["H", 0.6667, 0.6667, 0.356], ["H", 0.6667, 0.1667, 0.356], ["H", 0.8333, 0.5, 0.356], ["H", 0.0, 0.8333, 0.356], ["H", 1.0, 0.3333, 0.356], ["Ga", 0.9982, 0.5052, 0.9955], ["Ga", 0.164, 0.8324, 0.0013], ["Ga", 0.9944, 0.0009, 0.9993], ["Ga", 0.1664, 0.3325, 0.9971], ["Ga", 0.3379, 0.6736, 0.9996], ["Ga", 0.3329, 0.1651, 0.0008], ["Ga", 0.496, 0.4998, 0.9999], ["Ga", 0.6666, 0.8457, 0.0013], ["Ga", 0.4982, 0.0028, 0.0012], ["Ga", 0.6655, 0.338, 0.0017], ["Ga", 0.8345, 0.6717, 0.001], ["Ga", 0.8356, 0.1715, 0.0023], ["N", 0.1655, 0.6641, 0.0135], ["N", 0.3307, 0.9991, 0.0149], ["N", 0.1642, 0.1665, 0.0132], ["N", 0.3306, 0.5008, 0.0129], ["N", 0.4987, 0.8387, 0.0163], ["N", 0.4976, 0.335, 0.0154], ["N", 0.6637, 0.671, 0.0126], ["N", 0.8352, 0.0059, 0.0165], ["N", 0.666, 0.1704, 0.0145], ["N", 0.8356, 0.5046, 0.0141], ["N", 1.0, 0.8382, 0.015], ["N", 0.0056, 0.3429, 0.0123], ["Ga", 0.1663, 0.6652, 0.057], ["Ga", 0.3331, 0.9997, 0.058], ["Ga", 0.1658, 0.1665, 0.057], ["Ga", 0.3325, 0.4997, 0.0569], ["Ga", 0.4997, 0.8337, 0.0585], ["Ga", 0.4997, 0.3335, 0.0581], ["Ga", 0.6661, 0.6673, 0.0571], ["Ga", 0.8341, 0.0007, 0.0586], ["Ga", 0.6663, 0.1667, 0.058], ["Ga", 0.835, 0.5008, 0.0574], ["Ga", 0.0003, 0.8347, 0.0579], ["Ga", 0.0022, 0.3362, 0.0566], ["N", 0.0, 0.5, 0.072], ["N", 0.1667, 0.8333, 0.072], ["N", 0.0, 0.0, 0.072], ["N", 0.1667, 0.3333, 0.072], ["N", 0.3333, 0.6667, 0.072], ["N", 0.3333, 0.1667, 0.072], ["N", 0.5, 0.5, 0.072], ["N", 0.6667, 0.8333, 0.072], ["N", 0.5, 0.0, 0.072], ["N", 0.6667, 0.3333, 0.072], ["N", 0.8333, 0.6667, 0.072], ["N", 0.8333, 0.1667, 0.072], ["Ga", 0.0, 0.5, 0.1155], ["Ga", 0.1667, 0.8333, 0.1155], ["Ga", 0.0, 0.0, 0.1155], ["Ga", 0.1667, 0.3333, 0.1155], ["Ga", 0.3333, 0.6667, 0.1155], ["Ga", 0.3333, 0.1667, 0.1155], ["Ga", 0.5, 0.5, 0.1155], ["Ga", 0.6667, 0.8333, 0.1155], ["Ga", 0.5, 0.0, 0.1155], ["Ga", 0.6667, 0.3333, 0.1155], ["Ga", 0.8333, 0.6667, 0.1155], ["Ga", 0.8333, 0.1667, 0.1155], ["N", 0.1667, 0.6667, 0.1298], ["N", 0.3333, 1.0, 0.1298], ["N", 0.1667, 0.1667, 0.1298], ["N", 0.3333, 0.5, 0.1298], ["N", 0.5, 0.8333, 0.1298], ["N", 0.5, 0.3333, 0.1298], ["N", 0.6667, 0.6667, 0.1298], ["N", 0.8333, 1.0, 0.1298], ["N", 0.6667, 0.1667, 0.1298], ["N", 0.8333, 0.5, 0.1298], ["N", 0.0, 0.8333, 0.1298], ["N", 1.0, 0.3333, 0.1298], ["Ga", 0.1667, 0.6667, 0.1733], ["Ga", 0.3333, 1.0, 0.1733], ["Ga", 0.1667, 0.1667, 0.1733], ["Ga", 0.3333, 0.5, 0.1733], ["Ga", 0.5, 0.8333, 0.1733], ["Ga", 0.5, 0.3333, 0.1733], ["Ga", 0.6667, 0.6667, 0.1733], ["Ga", 0.8333, 1.0, 0.1733], ["Ga", 0.6667, 0.1667, 0.1733], ["Ga", 0.8333, 0.5, 0.1733], ["Ga", 0.0, 0.8333, 0.1733], ["Ga", 1.0, 0.3333, 0.1733], ["N", 0.0, 0.5, 0.1875], ["N", 0.1667, 0.8333, 0.1875], ["N", 0.0, 0.0, 0.1875], ["N", 0.1667, 0.3333, 0.1875], ["N", 0.3333, 0.6667, 0.1875], ["N", 0.3333, 0.1667, 0.1875], ["N", 0.5, 0.5, 0.1875], ["N", 0.6667, 0.8333, 0.1875], ["N", 0.5, 0.0, 0.1875], ["N", 0.6667, 0.3333, 0.1875], ["N", 0.8333, 0.6667, 0.1875], ["N", 0.8333, 0.1667, 0.1875], ["Ga", 0.0, 0.5, 0.231], ["Ga", 0.1667, 0.8333, 0.231], ["Ga", 0.0, 0.0, 0.231], ["Ga", 0.1667, 0.3333, 0.231], ["Ga", 0.3333, 0.6667, 0.231], ["Ga", 0.3333, 0.1667, 0.231], ["Ga", 0.5, 0.5, 0.231], ["Ga", 0.6667, 0.8333, 0.231], ["Ga", 0.5, 0.0, 0.231], ["Ga", 0.6667, 0.3333, 0.231], ["Ga", 0.8333, 0.6667, 0.231], ["Ga", 0.8333, 0.1667, 0.231], ["N", 0.1667, 0.6667, 0.2453], ["N", 0.3333, 1.0, 0.2453], ["N", 0.1667, 0.1667, 0.2453], ["N", 0.3333, 0.5, 0.2453], ["N", 0.5, 0.8333, 0.2453], ["N", 0.5, 0.3333, 0.2453], ["N", 0.6667, 0.6667, 0.2453], ["N", 0.8333, 1.0, 0.2453], ["N", 0.6667, 0.1667, 0.2453], ["N", 0.8333, 0.5, 0.2453], ["N", 0.0, 0.8333, 0.2453], ["N", 1.0, 0.3333, 0.2453], ["H", 0.3333, 1.0, 0.268], ["H", 0.1667, 0.1667, 0.268], ["H", 0.3333, 0.5, 0.268], ["H", 0.5, 0.8333, 0.268], ["H", 0.6667, 0.6667, 0.268], ["H", 0.6667, 0.1667, 0.268], ["H", 0.8333, 0.5, 0.268], ["H", 0.0, 0.8333, 0.268], ["H", 1.0, 0.3333, 0.268], ["In", 0.8632, 0.3408, 0.8635], ["O", 0.8551, 0.9485, 0.8262], ["O", 0.3031, 0.349, 0.7555], ["In", 0.7772, 0.6731, 0.7498], ["Be", 0.714, 0.8238, 0.8427], ["Be", 0.5372, 0.342, 0.6709], ["O", 0.6163, 0.6453, 0.7767], ["O", 0.4259, 0.2496, 0.862], ["O", 0.1675, 0.1132, 0.8197], ["O", 0.2666, 0.959, 0.9182], ["O", 0.6648, 0.3475, 0.9608], ["O", 0.5933, 0.1397, 0.699], ["Be", 0.7212, 0.2535, 0.6815], ["Be", 0.2969, 0.9607, 0.7655], ["O", 0.7604, 0.7991, 0.9203], ["Be", 0.2837, 0.0761, 0.8079], ["Be", 0.2138, 0.9475, 0.7225], ["O", 0.8566, 0.6927, 0.9601], ["In", 0.9882, 0.8782, 0.8105], ["O", 0.6837, 0.2862, 0.7748], ["O", 0.3982, 0.2112, 0.6602], ["In", 0.62, 0.3501, 0.8877], ["Be", 0.4393, 0.762, 0.8291], ["O", 0.8063, 0.3444, 0.9089], ["Be", 0.0902, 0.6808, 0.7505], ["In", 0.4893, 0.5316, 0.8151], ["O", 0.9721, 0.5098, 0.6631], ["O", 0.1962, 0.3113, 0.9564], ["O", 0.9038, 0.5833, 0.7511], ["Be", 0.6829, 0.8754, 0.9095], ["O", 0.5147, 0.1645, 0.9136], ["O", 0.8244, 0.6416, 0.6658], ["O", 0.4712, 0.8049, 0.7125], ["O", 0.3436, 0.1635, 0.9599], ["O", 0.4125, 0.5415, 0.7053], ["Be", 0.5436, 0.6971, 0.7003], ["Be", 0.5089, 0.9355, 0.7853], ["O", 0.0067, 0.7537, 0.9112], ["O", 0.4896, 0.0077, 0.9587], ["O", 0.2005, 0.361, 0.6633], ["O", 0.3834, 0.5635, 0.9112], ["O", 0.064, 0.1249, 0.7547], ["Be", 0.9941, 0.6172, 0.8307], ["Be", 0.0428, 0.8546, 0.6799], ["Be", 0.6895, 0.6489, 0.6752], ["O", 0.6739, 0.8853, 0.8722], ["In", 0.371, 0.0488, 0.8773], ["Be", 0.2232, 0.197, 0.7404], ["O", 0.6154, 0.4466, 0.8229], ["O", 0.0768, 0.596, 0.7159], ["In", 0.8041, 0.6791, 0.8927], ["In", 0.1692, 0.344, 0.9115], ["O", 0.8058, 0.5178, 0.8669], ["Be", 0.7541, 0.576, 0.8368], ["O", 0.6807, 0.349, 0.6598], ["O", 0.1242, 0.7835, 0.6676], ["O", 0.1714, 0.2439, 0.8714], ["O", 0.625, 0.5032, 0.9154], ["O", 0.9338, 0.8585, 0.7662], ["Be", 0.3324, 0.7481, 0.735], ["Be", 0.2573, 0.613, 0.7852], ["O", 0.5737, 0.7626, 0.8196], ["O", 0.3294, 0.0349, 0.701], ["Be", 0.9166, 0.4793, 0.7263], ["O", 0.7956, 0.174, 0.6664], ["Be", 0.8252, 0.0343, 0.9491], ["O", 0.395, 0.7067, 0.8626], ["O", 0.8956, 0.6584, 0.8158], ["O", 0.279, 0.5985, 0.7494], ["Be", 0.871, 0.0969, 0.8236], ["Be", 0.1202, 0.9016, 0.9013], ["O", 0.982, 0.5276, 0.9532], ["Be", 0.6014, 0.9208, 0.7328], ["O", 0.2292, 0.0481, 0.7517], ["O", 0.7864, 0.0493, 0.9138], ["In", 0.1835, 0.6433, 0.8764], ["O", 0.0338, 0.9724, 0.6632], ["O", 0.6455, 0.242, 0.8493], ["O", 0.4928, 0.971, 0.8625], ["O", 0.052, 0.9104, 0.7133], ["O", 0.9675, 0.4645, 0.8285], ["Be", 0.3312, 0.2896, 0.9475], ["O", 0.361, 0.7807, 0.8025], ["Be", 0.8291, 0.1023, 0.6918], ["Be", 0.3965, 0.0814, 0.9396], ["Be", 0.6022, 0.0865, 0.8407], ["O", 0.5852, 0.8739, 0.7654], ["In", 0.6858, 0.179, 0.9385], ["Be", 0.8542, 0.8252, 0.9472], ["O", 0.6047, 0.0514, 0.8085], ["O", 0.7442, 0.0367, 0.7219], ["O", 0.168, 0.4086, 0.7126], ["Be", 0.553, 0.1456, 0.7907], ["Be", 0.9918, 0.6877, 0.947], ["O", 0.4505, 0.9329, 0.663], ["O", 0.2821, 0.4991, 0.8048], ["O", 0.4406, 0.1724, 0.8084], ["O", 0.5498, 0.493, 0.6644], ["Be", 0.5144, 0.4831, 0.7016], ["O", 0.4182, 0.4761, 0.86], ["Be", 0.1176, 0.489, 0.7312], ["O", 0.5213, 0.8394, 0.9152], ["O", 0.4004, 0.7202, 0.9614], ["O", 0.6724, 0.9148, 0.9636], ["O", 0.1393, 0.7985, 0.9616], ["Be", 0.4149, 0.7975, 0.6788], ["O", 0.6585, 0.6385, 0.7112], ["O", 0.148, 0.9838, 0.8715], ["Be", 0.3784, 0.6922, 0.927], ["O", 0.9434, 0.2063, 0.7976], ["O", 0.4629, 0.0316, 0.7647], ["Be", 0.4678, 0.4856, 0.9228], ["Be", 0.06, 0.052, 0.6941], ["Be", 0.8217, 0.4881, 0.6739], ["O", 0.9331, 0.9764, 0.9597], ["O", 0.1179, 0.6363, 0.7839], ["Be", 0.3079, 0.4711, 0.7347], ["Be", 0.3389, 0.178, 0.6927], ["Be", 0.5159, 0.8586, 0.8796], ["In", 0.1646, 0.2831, 0.7931], ["O", 0.2106, 0.1881, 0.7043], ["Be", 0.1304, 0.2733, 0.693], ["O", 0.7924, 0.3971, 0.7059], ["In", 0.8898, 0.4389, 0.7861], ["Be", 0.7834, 0.0411, 0.8796], ["Be", 0.413, 0.5871, 0.877], ["O", 0.3571, 0.3265, 0.9125], ["In", 0.9018, 0.1631, 0.7507], ["O", 0.8512, 0.1841, 0.9616], ["O", 0.8365, 0.1453, 0.8541], ["Be", 0.3446, 0.3248, 0.8744], ["O", 0.0571, 0.443, 0.897], ["O", 0.7315, 0.696, 0.8515], ["Be", 0.6064, 0.7743, 0.7849], ["O", 0.2129, 0.9158, 0.7995], ["O", 0.9779, 0.1369, 0.6964], ["O", 0.2372, 0.8241, 0.7417], ["Be", 0.951, 0.4443, 0.9239], ["O", 0.1409, 0.7282, 0.8417], ["Be", 0.2748, 0.4976, 0.6834], ["Be", 0.5331, 0.2871, 0.8315], ["Be", 0.0539, 0.975, 0.7478], ["Be", 0.2125, 0.7741, 0.808], ["Be", 0.0855, 0.6355, 0.6809], ["Be", 0.5236, 0.8728, 0.9506], ["Be", 0.4525, 0.0375, 0.6863], ["Be", 0.229, 0.8184, 0.9344], ["O", 0.6318, 0.7619, 0.6684], ["In", 0.5906, 0.2501, 0.7342], ["O", 0.4846, 0.454, 0.9591], ["O", 0.4943, 0.3327, 0.7075], ["O", 0.9667, 0.3815, 0.7477], ["O", 0.3067, 0.648, 0.6672], ["Be", 0.1522, 0.1126, 0.8557], ["O", 0.2503, 0.7115, 0.9176], ["Be", 0.6171, 0.444, 0.9478]]}, "structure_after_r2scan": {"lattice_angstrom": [[9.567, 5.524, 0.0], [-9.567, 5.524, 0.0], [0.0, 0.0, 44.965]], "sites_fractional": [["Ga", 0.9961, 0.4944, 0.6229], ["Ga", 0.1615, 0.8238, 0.6257], ["Ga", 0.0039, 0.9946, 0.6245], ["Ga", 0.1703, 0.3324, 0.6244], ["Ga", 0.3298, 0.6592, 0.6248], ["Ga", 0.3356, 0.1657, 0.6228], ["Ga", 0.5035, 0.496, 0.6235], ["Ga", 0.6617, 0.8209, 0.6273], ["Ga", 0.492, 0.9882, 0.6241], ["Ga", 0.6667, 0.3303, 0.6189], ["Ga", 0.8354, 0.6604, 0.6226], ["Ga", 0.8289, 0.1609, 0.6244], ["N", 0.1663, 0.6615, 0.6099], ["N", 0.3272, 0.9924, 0.6105], ["N", 0.1668, 0.1644, 0.61], ["N", 0.3377, 0.4988, 0.6099], ["N", 0.4996, 0.8252, 0.6108], ["N", 0.5007, 0.3321, 0.6074], ["N", 0.6687, 0.6638, 0.6096], ["N", 0.8312, 0.9923, 0.6128], ["N", 0.6602, 0.1567, 0.6094], ["N", 0.8335, 0.4959, 0.6071], ["N", 0.0, 0.8279, 0.6093], ["N", 0.9983, 0.3269, 0.6106], ["Ga", 0.167, 0.6667, 0.5666], ["Ga", 0.332, 0.9986, 0.5668], ["Ga", 0.1667, 0.1666, 0.5666], ["Ga", 0.3343, 0.5004, 0.5665], ["Ga", 0.5004, 0.8318, 0.567], ["Ga", 0.4996, 0.3338, 0.5651], ["Ga", 0.6669, 0.6667, 0.5665], ["Ga", 0.8326, 0.9981, 0.5676], ["Ga", 0.6655, 0.1644, 0.5659], ["Ga", 0.834, 0.5006, 0.5649], ["Ga", 0.0005, 0.8327, 0.5663], ["Ga", 0.9999, 0.3326, 0.5667], ["N", 0.0, 0.5, 0.552], ["N", 0.1667, 0.8333, 0.552], ["N", 0.0, 0.0, 0.552], ["N", 0.1667, 0.3333, 0.552], ["N", 0.3333, 0.6667, 0.552], ["N", 0.3333, 0.1667, 0.552], ["N", 0.5, 0.5, 0.552], ["N", 0.6667, 0.8333, 0.552], ["N", 0.5, 0.0, 0.552], ["N", 0.6667, 0.3333, 0.552], ["N", 0.8333, 0.6667, 0.552], ["N", 0.8333, 0.1667, 0.552], ["Ga", 0.0, 0.5, 0.5085], ["Ga", 0.1667, 0.8333, 0.5085], ["Ga", 0.0, 0.0, 0.5085], ["Ga", 0.1667, 0.3333, 0.5085], ["Ga", 0.3333, 0.6667, 0.5085], ["Ga", 0.3333, 0.1667, 0.5085], ["Ga", 0.5, 0.5, 0.5085], ["Ga", 0.6667, 0.8333, 0.5085], ["Ga", 0.5, 0.0, 0.5085], ["Ga", 0.6667, 0.3333, 0.5085], ["Ga", 0.8333, 0.6667, 0.5085], ["Ga", 0.8333, 0.1667, 0.5085], ["N", 0.1667, 0.6667, 0.4942], ["N", 0.3333, 1.0, 0.4942], ["N", 0.1667, 0.1667, 0.4942], ["N", 0.3333, 0.5, 0.4942], ["N", 0.5, 0.8333, 0.4942], ["N", 0.5, 0.3333, 0.4942], ["N", 0.6667, 0.6667, 0.4942], ["N", 0.8333, 1.0, 0.4942], ["N", 0.6667, 0.1667, 0.4942], ["N", 0.8333, 0.5, 0.4942], ["N", 0.0, 0.8333, 0.4942], ["N", 1.0, 0.3333, 0.4942], ["Ga", 0.1667, 0.6667, 0.4507], ["Ga", 0.3333, 1.0, 0.4507], ["Ga", 0.1667, 0.1667, 0.4507], ["Ga", 0.3333, 0.5, 0.4507], ["Ga", 0.5, 0.8333, 0.4507], ["Ga", 0.5, 0.3333, 0.4507], ["Ga", 0.6667, 0.6667, 0.4507], ["Ga", 0.8333, 1.0, 0.4507], ["Ga", 0.6667, 0.1667, 0.4507], ["Ga", 0.8333, 0.5, 0.4507], ["Ga", 0.0, 0.8333, 0.4507], ["Ga", 1.0, 0.3333, 0.4507], ["N", 0.0, 0.5, 0.4365], ["N", 0.1667, 0.8333, 0.4365], ["N", 0.0, 0.0, 0.4365], ["N", 0.1667, 0.3333, 0.4365], ["N", 0.3333, 0.6667, 0.4365], ["N", 0.3333, 0.1667, 0.4365], ["N", 0.5, 0.5, 0.4365], ["N", 0.6667, 0.8333, 0.4365], ["N", 0.5, 0.0, 0.4365], ["N", 0.6667, 0.3333, 0.4365], ["N", 0.8333, 0.6667, 0.4365], ["N", 0.8333, 0.1667, 0.4365], ["Ga", 0.0, 0.5, 0.3929], ["Ga", 0.1667, 0.8333, 0.3929], ["Ga", 0.0, 0.0, 0.3929], ["Ga", 0.1667, 0.3333, 0.3929], ["Ga", 0.3333, 0.6667, 0.3929], ["Ga", 0.3333, 0.1667, 0.3929], ["Ga", 0.5, 0.5, 0.3929], ["Ga", 0.6667, 0.8333, 0.3929], ["Ga", 0.5, 0.0, 0.3929], ["Ga", 0.6667, 0.3333, 0.3929], ["Ga", 0.8333, 0.6667, 0.3929], ["Ga", 0.8333, 0.1667, 0.3929], ["N", 0.1667, 0.6667, 0.3787], ["N", 0.3333, 1.0, 0.3787], ["N", 0.1667, 0.1667, 0.3787], ["N", 0.3333, 0.5, 0.3787], ["N", 0.5, 0.8333, 0.3787], ["N", 0.5, 0.3333, 0.3787], ["N", 0.6667, 0.6667, 0.3787], ["N", 0.8333, 1.0, 0.3787], ["N", 0.6667, 0.1667, 0.3787], ["N", 0.8333, 0.5, 0.3787], ["N", 0.0, 0.8333, 0.3787], ["N", 1.0, 0.3333, 0.3787], ["H", 0.3333, 1.0, 0.356], ["H", 0.1667, 0.1667, 0.356], ["H", 0.3333, 0.5, 0.356], ["H", 0.5, 0.8333, 0.356], ["H", 0.6667, 0.6667, 0.356], ["H", 0.6667, 0.1667, 0.356], ["H", 0.8333, 0.5, 0.356], ["H", 0.0, 0.8333, 0.356], ["H", 1.0, 0.3333, 0.356], ["Ga", 0.9997, 0.5072, 0.9957], ["Ga", 0.1651, 0.8341, 0.0014], ["Ga", 0.9956, 0.0025, 0.9992], ["Ga", 0.1683, 0.3347, 0.9974], ["Ga", 0.3404, 0.6756, 0.9997], ["Ga", 0.334, 0.1668, 0.0009], ["Ga", 0.4977, 0.5017, 0.0002], ["Ga", 0.6681, 0.8481, 0.0012], ["Ga", 0.4991, 0.0046, 0.0011], ["Ga", 0.6668, 0.3398, 0.0016], ["Ga", 0.8359, 0.6737, 0.0008], ["Ga", 0.8375, 0.1738, 0.0021], ["N", 0.1676, 0.6661, 0.0133], ["N", 0.3319, 0.0008, 0.0148], ["N", 0.1655, 0.168, 0.0132], ["N", 0.3325, 0.503, 0.0131], ["N", 0.5006, 0.8412, 0.0163], ["N", 0.4988, 0.3364, 0.0154], ["N", 0.6656, 0.6734, 0.0126], ["N", 0.8369, 0.0082, 0.0164], ["N", 0.6673, 0.1721, 0.0143], ["N", 0.8369, 0.5066, 0.014], ["N", 0.0012, 0.8399, 0.0149], ["N", 0.007, 0.3448, 0.0124], ["Ga", 0.1664, 0.6654, 0.0569], ["Ga", 0.3331, 0.9999, 0.058], ["Ga", 0.1658, 0.1666, 0.057], ["Ga", 0.3327, 0.5001, 0.057], ["Ga", 0.4999, 0.8342, 0.0585], ["Ga", 0.4998, 0.3336, 0.0582], ["Ga", 0.6664, 0.6676, 0.0572], ["Ga", 0.8342, 0.0009, 0.0586], ["Ga", 0.6665, 0.1669, 0.0579], ["Ga", 0.835, 0.5012, 0.0574], ["Ga", 0.0003, 0.8349, 0.0579], ["Ga", 0.0024, 0.3365, 0.0567], ["N", 0.0, 0.5, 0.072], ["N", 0.1667, 0.8333, 0.072], ["N", 0.0, 0.0, 0.072], ["N", 0.1667, 0.3333, 0.072], ["N", 0.3333, 0.6667, 0.072], ["N", 0.3333, 0.1667, 0.072], ["N", 0.5, 0.5, 0.072], ["N", 0.6667, 0.8333, 0.072], ["N", 0.5, 0.0, 0.072], ["N", 0.6667, 0.3333, 0.072], ["N", 0.8333, 0.6667, 0.072], ["N", 0.8333, 0.1667, 0.072], ["Ga", 0.0, 0.5, 0.1155], ["Ga", 0.1667, 0.8333, 0.1155], ["Ga", 0.0, 0.0, 0.1155], ["Ga", 0.1667, 0.3333, 0.1155], ["Ga", 0.3333, 0.6667, 0.1155], ["Ga", 0.3333, 0.1667, 0.1155], ["Ga", 0.5, 0.5, 0.1155], ["Ga", 0.6667, 0.8333, 0.1155], ["Ga", 0.5, 0.0, 0.1155], ["Ga", 0.6667, 0.3333, 0.1155], ["Ga", 0.8333, 0.6667, 0.1155], ["Ga", 0.8333, 0.1667, 0.1155], ["N", 0.1667, 0.6667, 0.1298], ["N", 0.3333, 1.0, 0.1298], ["N", 0.1667, 0.1667, 0.1298], ["N", 0.3333, 0.5, 0.1298], ["N", 0.5, 0.8333, 0.1298], ["N", 0.5, 0.3333, 0.1298], ["N", 0.6667, 0.6667, 0.1298], ["N", 0.8333, 1.0, 0.1298], ["N", 0.6667, 0.1667, 0.1298], ["N", 0.8333, 0.5, 0.1298], ["N", 0.0, 0.8333, 0.1298], ["N", 1.0, 0.3333, 0.1298], ["Ga", 0.1667, 0.6667, 0.1733], ["Ga", 0.3333, 1.0, 0.1733], ["Ga", 0.1667, 0.1667, 0.1733], ["Ga", 0.3333, 0.5, 0.1733], ["Ga", 0.5, 0.8333, 0.1733], ["Ga", 0.5, 0.3333, 0.1733], ["Ga", 0.6667, 0.6667, 0.1733], ["Ga", 0.8333, 1.0, 0.1733], ["Ga", 0.6667, 0.1667, 0.1733], ["Ga", 0.8333, 0.5, 0.1733], ["Ga", 0.0, 0.8333, 0.1733], ["Ga", 1.0, 0.3333, 0.1733], ["N", 0.0, 0.5, 0.1875], ["N", 0.1667, 0.8333, 0.1875], ["N", 0.0, 0.0, 0.1875], ["N", 0.1667, 0.3333, 0.1875], ["N", 0.3333, 0.6667, 0.1875], ["N", 0.3333, 0.1667, 0.1875], ["N", 0.5, 0.5, 0.1875], ["N", 0.6667, 0.8333, 0.1875], ["N", 0.5, 0.0, 0.1875], ["N", 0.6667, 0.3333, 0.1875], ["N", 0.8333, 0.6667, 0.1875], ["N", 0.8333, 0.1667, 0.1875], ["Ga", 0.0, 0.5, 0.231], ["Ga", 0.1667, 0.8333, 0.231], ["Ga", 0.0, 0.0, 0.231], ["Ga", 0.1667, 0.3333, 0.231], ["Ga", 0.3333, 0.6667, 0.231], ["Ga", 0.3333, 0.1667, 0.231], ["Ga", 0.5, 0.5, 0.231], ["Ga", 0.6667, 0.8333, 0.231], ["Ga", 0.5, 0.0, 0.231], ["Ga", 0.6667, 0.3333, 0.231], ["Ga", 0.8333, 0.6667, 0.231], ["Ga", 0.8333, 0.1667, 0.231], ["N", 0.1667, 0.6667, 0.2453], ["N", 0.3333, 1.0, 0.2453], ["N", 0.1667, 0.1667, 0.2453], ["N", 0.3333, 0.5, 0.2453], ["N", 0.5, 0.8333, 0.2453], ["N", 0.5, 0.3333, 0.2453], ["N", 0.6667, 0.6667, 0.2453], ["N", 0.8333, 1.0, 0.2453], ["N", 0.6667, 0.1667, 0.2453], ["N", 0.8333, 0.5, 0.2453], ["N", 0.0, 0.8333, 0.2453], ["N", 1.0, 0.3333, 0.2453], ["H", 0.3333, 1.0, 0.268], ["H", 0.1667, 0.1667, 0.268], ["H", 0.3333, 0.5, 0.268], ["H", 0.5, 0.8333, 0.268], ["H", 0.6667, 0.6667, 0.268], ["H", 0.6667, 0.1667, 0.268], ["H", 0.8333, 0.5, 0.268], ["H", 0.0, 0.8333, 0.268], ["H", 1.0, 0.3333, 0.268], ["In", 0.8683, 0.3515, 0.864], ["O", 0.8536, 0.9602, 0.8237], ["O", 0.3039, 0.3551, 0.7561], ["In", 0.7913, 0.6757, 0.7503], ["Be", 0.7228, 0.8332, 0.8421], ["Be", 0.5346, 0.3404, 0.6711], ["O", 0.6251, 0.6465, 0.7756], ["O", 0.4285, 0.2535, 0.8619], ["O", 0.1748, 0.1289, 0.8203], ["O", 0.2659, 0.9636, 0.9179], ["O", 0.6666, 0.3501, 0.9607], ["O", 0.5966, 0.1468, 0.7007], ["Be", 0.6962, 0.2185, 0.6753], ["Be", 0.299, 0.9658, 0.7681], ["O", 0.7663, 0.8049, 0.9193], ["Be", 0.2889, 0.0893, 0.8088], ["Be", 0.2108, 0.9503, 0.7252], ["O", 0.8575, 0.6958, 0.9598], ["In", 0.9801, 0.8724, 0.815], ["O", 0.6825, 0.2817, 0.7736], ["O", 0.3958, 0.2094, 0.6608], ["In", 0.6203, 0.3528, 0.8882], ["Be", 0.4481, 0.7594, 0.83], ["O", 0.8082, 0.3469, 0.9094], ["Be", 0.0839, 0.702, 0.7634], ["In", 0.4965, 0.5316, 0.8148], ["O", 0.9694, 0.5056, 0.6626], ["O", 0.2009, 0.3166, 0.9566], ["O", 0.925, 0.594, 0.7557], ["Be", 0.6888, 0.8817, 0.909], ["O", 0.5151, 0.1665, 0.9136], ["O", 0.8251, 0.6381, 0.6637], ["O", 0.4425, 0.824, 0.715], ["O", 0.3456, 0.1666, 0.9599], ["O", 0.4223, 0.5546, 0.7063], ["Be", 0.5646, 0.6946, 0.6989], ["Be", 0.5129, 0.9334, 0.7866], ["O", 0.0117, 0.7548, 0.9111], ["O", 0.4898, 0.0087, 0.9585], ["O", 0.2051, 0.3653, 0.6637], ["O", 0.3874, 0.5678, 0.9117], ["O", 0.0646, 0.1289, 0.7559], ["Be", 0.0307, 0.6245, 0.8223], ["Be", 0.0574, 0.867, 0.6808], ["Be", 0.6967, 0.6458, 0.6744], ["O", 0.6791, 0.8931, 0.8714], ["In", 0.3702, 0.0529, 0.8773], ["Be", 0.2262, 0.2019, 0.7415], ["O", 0.627, 0.4548, 0.8236], ["O", 0.0896, 0.6009, 0.7129], ["In", 0.8101, 0.6821, 0.8928], ["In", 0.174, 0.3509, 0.9121], ["O", 0.8052, 0.5178, 0.8678], ["Be", 0.7736, 0.5826, 0.8368], ["O", 0.6806, 0.3417, 0.6607], ["O", 0.1245, 0.785, 0.6669], ["O", 0.1794, 0.2562, 0.872], ["O", 0.6292, 0.5091, 0.9157], ["O", 0.9481, 0.8579, 0.769], ["Be", 0.3021, 0.7456, 0.7352], ["Be", 0.2646, 0.6205, 0.7875], ["O", 0.5808, 0.7584, 0.8199], ["O", 0.3249, 0.0302, 0.7023], ["Be", 0.9348, 0.511, 0.7272], ["O", 0.7835, 0.1536, 0.6646], ["Be", 0.8285, 0.0383, 0.949], ["O", 0.4013, 0.7109, 0.8633], ["O", 0.912, 0.6592, 0.8162], ["O", 0.2701, 0.6013, 0.7512], ["Be", 0.8642, 0.106, 0.8222], ["Be", 0.1195, 0.9051, 0.901], ["O", 0.9832, 0.5317, 0.9535], ["Be", 0.585, 0.9221, 0.7342], ["O", 0.2329, 0.0566, 0.7534], ["O", 0.7909, 0.0542, 0.9135], ["In", 0.1869, 0.6488, 0.8779], ["O", 0.0382, 0.979, 0.6638], ["O", 0.6495, 0.2468, 0.8493], ["O", 0.4941, 0.9767, 0.863], ["O", 0.0518, 0.916, 0.7144], ["O", 0.9784, 0.4636, 0.8282], ["Be", 0.3352, 0.294, 0.9479], ["O", 0.3752, 0.7892, 0.8044], ["Be", 0.8212, 0.0901, 0.6914], ["Be", 0.3976, 0.085, 0.9395], ["Be", 0.6008, 0.0908, 0.8408], ["O", 0.5912, 0.8744, 0.7661], ["In", 0.6868, 0.1806, 0.9383], ["Be", 0.8556, 0.8286, 0.947], ["O", 0.6124, 0.0567, 0.809], ["O", 0.7347, 0.0248, 0.7208], ["O", 0.1773, 0.4153, 0.713], ["Be", 0.5509, 0.1427, 0.7896], ["Be", 0.9934, 0.6906, 0.9472], ["O", 0.4556, 0.9396, 0.664], ["O", 0.2888, 0.5042, 0.8056], ["O", 0.4477, 0.1822, 0.8079], ["O", 0.5512, 0.4925, 0.6642], ["Be", 0.5163, 0.4849, 0.7021], ["O", 0.432, 0.4851, 0.8607], ["Be", 0.1195, 0.4943, 0.7302], ["O", 0.5274, 0.8441, 0.9151], ["O", 0.4067, 0.7235, 0.9617], ["O", 0.6762, 0.9188, 0.9635], ["O", 0.1403, 0.8032, 0.9616], ["Be", 0.4055, 0.801, 0.6808], ["O", 0.6681, 0.6378, 0.7106], ["O", 0.143, 0.9897, 0.8714], ["Be", 0.3839, 0.6972, 0.9274], ["O", 0.9364, 0.2177, 0.7953], ["O", 0.4595, 0.0199, 0.7664], ["Be", 0.4724, 0.4902, 0.9234], ["Be", 0.0592, 0.0549, 0.6954], ["Be", 0.8233, 0.4911, 0.6745], ["O", 0.9357, 0.9797, 0.9594], ["O", 0.1287, 0.6506, 0.7914], ["Be", 0.311, 0.4796, 0.736], ["Be", 0.3372, 0.1748, 0.6935], ["Be", 0.5195, 0.8645, 0.8796], ["In", 0.1636, 0.2888, 0.7936], ["O", 0.2106, 0.1899, 0.7051], ["Be", 0.1353, 0.2792, 0.6935], ["O", 0.8002, 0.4512, 0.709], ["In", 0.8877, 0.3985, 0.7874], ["Be", 0.7901, 0.0495, 0.8791], ["Be", 0.4198, 0.5929, 0.8776], ["O", 0.3626, 0.3318, 0.913], ["In", 0.903, 0.1619, 0.747], ["O", 0.8538, 0.1876, 0.9614], ["O", 0.8465, 0.1569, 0.8541], ["Be", 0.352, 0.3326, 0.8749], ["O", 0.0605, 0.4494, 0.8982], ["O", 0.7672, 0.7206, 0.85], ["Be", 0.6159, 0.7757, 0.7848], ["O", 0.2244, 0.9286, 0.8024], ["O", 0.9762, 0.1423, 0.6976], ["O", 0.2162, 0.8233, 0.7461], ["Be", 0.9519, 0.4464, 0.9246], ["O", 0.1546, 0.7379, 0.8433], ["Be", 0.2809, 0.5047, 0.6839], ["Be", 0.5425, 0.2937, 0.8315], ["Be", 0.059, 0.9815, 0.7508], ["Be", 0.2385, 0.7984, 0.8126], ["Be", 0.0841, 0.6345, 0.6797], ["Be", 0.5276, 0.8768, 0.9507], ["Be", 0.4524, 0.0302, 0.6907], ["Be", 0.2305, 0.8242, 0.9345], ["O", 0.6421, 0.7646, 0.6683], ["In", 0.6248, 0.2918, 0.7318], ["O", 0.489, 0.4583, 0.9594], ["O", 0.4918, 0.3342, 0.7076], ["O", 0.9665, 0.3836, 0.7454], ["O", 0.3125, 0.6519, 0.667], ["Be", 0.1548, 0.1234, 0.856], ["O", 0.2577, 0.7196, 0.9185], ["Be", 0.6219, 0.4495, 0.9481]]}, "definitions": "The barrier for holes is the channel's valence edge less the insulator's, and that for electrons is the insulator's conduction edge less the channel's. By our own rule, the glass's valence edge passes over one filled level for every 20 anions, which in oxides usually puts it 0.2 to 0.7 eV under the highest, and with nitrogen can put it further. Its conduction edge passes over up to as many empty levels that are spread over fewer than ten atoms.", "run_times": ["r²SCAN and HSE06 on the channel's crystal (4 atoms): 11 s on 16 vCPUs (Intel Xeon).", "melt, quench and vibrations of the glass with PET-MAD, 6 runs (147 atoms): 3,215 to 3,919 s each on 4 vCPUs (AMD EPYC).", "r²SCAN relaxation of the glass in the DFT code, 6 runs (147 atoms): 202 to 343 s each on 16 vCPUs (Intel Xeon).", "levels of the glass in the DFT code, once with HSE06 and twice with dielectric-dependent PBE0, 6 runs (147 atoms): 255 to 648 s each on 16 vCPUs (Intel Xeon).", "melt and quench of the insulator on the channel with PET-MAD, 10 runs (324 atoms): 905 to 3,066 s each on 16 vCPUs (AMD EPYC, Intel Xeon).", "r²SCAN relaxation of the stack in the DFT code, 10 runs (414 atoms): 380 to 830 s each on 16 vCPUs (Intel Xeon)."]}